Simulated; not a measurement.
{"formula": "MoCrCoIr", "space_group": "Pmmm", "property": "magnetic ground state among collinear orders", "method": {"name": "r²SCAN", "program": "dft", "known_error": "On metals of V to Ni other than oxides and halides in our tests, it told rightly whether a magnet has a net moment or is an antiferromagnet in 82 of 96, made strong magnets' net moments 14% too large on average, and gave moments to 13 of 22 that have no magnetic order. Its competing phases and elements may have used any of our builds. Put on one zero, their energies agreed within 0.13 meV per atom in nine of ten, but about one magnetic run in fifty ended in another state."}, "notes": ["The moments are spins alone, and a site's is that within a sphere whose radius is about 0.4 of its atom's shortest bond.", "The values with spin–orbit coupling rest on a further run, with no atom moved and the spins started along c. All the others leave it out.", "The polarisation is averaged over about 0.1 eV.", "Moments that are too large can reverse the polarisation's sign, as they do in iron.", "r²SCAN puts the magnetic metals Cr, Fe and Co too low in energy beside many of their compounds, so one that has been made can seem unstable, most of all where that element is among its competing phases.", "In our tests r²SCAN made most magnetic metals' net moments too large, a few by over half. A weak moment can be several times too large, and even a large one may not be real."], "caution": "Some of these results are doubtful; see the notes after them.", "values": {"magnetic_order": "ferrimagnetic", "kind_of_order_is_decided_in_this_method": true, "net_moment_μB_per_formula_unit": 0.62, "magnetisation_T": 0.14, "site_moments_μB": {"Mo": -0.5, "Cr": 2.31, "Co": -1.32, "Ir": -0.03}, "spin_polarisation_at_fermi_level_percent": 3, "with_spin_orbit": {"sizes_of_spin_moments_μB": {"Mo": 0.49, "Cr": 2.3, "Co": 1.33}, "net_spin_moment_μB_per_formula_unit": 0.59}, "without_it_on_the_same_k_points": {"sizes_of_spin_moments_μB": {"Mo": 0.5, "Cr": 2.31, "Co": 1.32}, "net_spin_moment_μB_per_formula_unit": 0.61}, "list_of_orders": [{"order": "the ground state's order (spins opposed in all of the Co–Cr pairs at 2.68 Å, none of the Cr–Cr pairs at 3.69 Å and none at 3.76 Å)", "energy_meV_per_magnetic_atom": 0}, {"order": "spins opposed in half of the Co–Cr pairs at 2.68 Å, all of the Cr–Cr pairs at 3.69 Å and all at 3.76 Å (0.4 μB on Co)", "energy_meV_per_magnetic_atom": 54}, {"order": "spins opposed in half of the Co–Cr pairs at 2.68 Å, none of the Cr–Cr pairs at 3.69 Å and none at 3.76 Å (1.6 μB on Cr)", "energy_meV_per_magnetic_atom": 67}]}, "structure": {"cell": {"a": 3.686, "b": 3.816, "c": 3.765}, "sites": [["Mo", "1a", 0, 0, 0], ["Cr", "1d", 0.5, 0, 0.5], ["Co", "1f", 0.5, 0.5, 0], ["Ir", "1g", 0, 0.5, 0.5]], "relaxed_in": "r²SCAN", "starting_structure": "a calculated one from the Alexandria database"}, "ground_state": {"method": "r²SCAN", "program": "dft", "energy_above_hull_meV_per_atom": 151}, "notes_on_the_results": {"notes": ["By their coarse meshes of k-points, the list's energies can be several meV off.", "Spins are opposed in all of the Co–Cr pairs at 2.68 Å and in none of the Co–Co pairs at 3.69 Å.", "This is the lowest state found from 12 collinear starts. The list's distances and energies, per Cr or Co atom, are from rougher runs with fewer k-points, on the structure relaxed from parallel spins. Some spins of a parallel start turned over by themselves, so there is no relaxed parallel state to compare with. The list leaves out further states, from +68 up."]}}